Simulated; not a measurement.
{"formula": "ScVO3", "space_group": "Pnma", "property": "electric field gradients and quadrupole couplings", "method": {"name": "r²SCAN+U (U = 1 eV on V)", "program": "dft", "known_error": "In our tests on 74 crystals, none a known magnet or with a U, 83 quadrupole couplings lay typically 10% from the measured ones, but small ones can be far off, and in four salts with nearly degenerate d orbitals Fe's Mössbauer splittings were mostly 1.6 to 3 times too large."}, "notes": ["The gradients are for atoms at rest. Vzz is the tensor's principal value of largest size. A coupling is the size of eQVzz/h, for the isotope's tabulated quadrupole moment Q (Stone, IAEA, INDC(NDS)-0833, 2021). A site's number counts its element's sites in the structure's order.", "The gradients are those of the magnetic state, whose order, uneven filling of the orbitals or slight distortion can give a site a gradient or an asymmetry that the structure's symmetry forbids. Where it makes a site's atoms differ, the largest is given. An NQR line leaves out the hyperfine field of that order, which would split it.", "The remaining notes are on the crystal's structure and ground state.", "In our tests on oxides, the gap in r²SCAN with a U missed measured ones by 0.5 eV on average, and was about as often too wide as too narrow.", "r²SCAN+U can choose the wrong magnetic order, or give one to a crystal that really has none."], "caution": "Some of these results are doubtful; see the notes after them.", "structure": {"cell": {"a": 5.336, "b": 7.692, "c": 5.035}, "sites": [["Sc", "4c", 0.0662, 0.25, 0.4787], ["V", "4a", 0, 0, 0], ["O", "4c", 0.43, 0.25, 0.6444], ["O", "8d", 0.1946, 0.5746, 0.6868]], "relaxed_in": "r²SCAN+U (U = 1 eV on V)", "starting_structure": "a calculated one from the Materials Project"}, "values": {"sites": {"Sc": {"Vzz_1e21_V_per_m2": 5.25, "asymmetry": 0.93, "isotope": "45Sc", "quadrupole_coupling_size_MHz": 27.9, "highest_NQR_line_MHz": 5.43}, "V": {"Vzz_1e21_V_per_m2": -5.64, "asymmetry": 0.33, "Vzz_axis": "at 78° to its shortest bond (to O)", "isotope": "51V", "quadrupole_coupling_size_MHz": 7.09, "highest_NQR_line_MHz": 1.5}, "O1": {"Vzz_1e21_V_per_m2": 3.32, "asymmetry": 0.63, "isotope": "17O", "quadrupole_coupling_size_MHz": 2.06, "highest_NQR_line_MHz": 0.579}, "O2": {"Vzz_1e21_V_per_m2": -2.41, "asymmetry": 0.29, "isotope": "17O", "quadrupole_coupling_size_MHz": 1.49, "highest_NQR_line_MHz": 0.44}}}, "ground_state": {"method": "r²SCAN+U", "program": "dft", "energy_above_hull_meV_per_atom": 35, "magnetic_order": "antiferromagnetic"}, "notes_on_the_results": {"notes": ["By Löwdin's projections, V's d orbitals hold 3.31 electrons, and dxy + dx²−y² − (dxz + dyz)/2 − dz² is −0.61, with z along the axis of Vzz. These counts move charge from anions to cations, so they compare only between sites with like neighbours, and to about 0.03 electron. A positive imbalance makes Vzz more positive, but uneven p orbitals, which aren't counted, often outweigh it.", "Where the asymmetry is near 1, Vzz's sign and axis say little.", "The remaining notes are on the crystal's structure and ground state.", "The electrons with a U may settle in several states, and this is the lowest that a search found in this cell."]}, "run_times": {"this_property": ["r²SCAN+U single point with electric field gradients (20 atoms, 200 k-points, spin-polarised): 31 s on 16 vCPUs (AMD EPYC).", "r²SCAN+U single point (20 atoms, 200 k-points, spin-polarised): 30 s on 16 vCPUs (AMD EPYC).", "Together these used 16 vCPU-minutes."]}}